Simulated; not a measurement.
{"series": "B adatoms on metals' hcp (10-10) faces", "what_changes": "the substrate's metal", "about": "These values are gathered from the members' own records, and the series may have further members that aren't given here. A pair of members is compared in the methods that have both. The methods disagree on it if two put it in opposite orders, each by more than any stated margin, and it's otherwise too close to tell if one is within that margin. Signs are counted likewise. A percentage is null where the mean size is within the margin. Agreement between methods doesn't show that they're right.", "quantities": [{"quantity": "barrier for hopping, in the easiest direction, in eV", "methods_and_checks": ["Plane-wave PAW in the DFT code. Sites and paths were searched on a learned potential that was corrected to each member's first method, and were converged in every semilocal one, while any hybrid's values are single points. A barrier for hopping is the highest saddle on the lowest route that was found from the adatom's lowest site to a copy of it, less that site's energy. On flat faces, mostly of metals, r²SCAN+rVV10's barriers have a median error of 26% against 87 measurements, which misses our mark of 20%."], "members": [{"member": "Co(10-10)", "RPBE": 0.584, "r²SCAN+rVV10": 0.63}, {"member": "Ru(10-10)", "note": "Its own record lists a doubt.", "PBEsol": 0.817, "r²SCAN+rVV10": 0.775, "RPBE": 0.768}], "agreement": {"margin": 0.02, "r²SCAN+rVV10 against RPBE": {"on_each_member's_sign": {"agree": 2, "disagree": 0}, "on_each_pair's_order": {"agree": 1, "disagree": 0}, "mean_difference": 0.0265, "mean_absolute_difference_as_percent_of_the_mean_size": 3.9, "mean_absolute_difference_in_changes_between_members_as_percent_of_their_mean_size": 21.2}}}, {"quantity": "barrier for hopping, in any other direction, in eV", "methods_and_checks": ["Plane-wave PAW in the DFT code. Sites and paths were searched on a learned potential that was corrected to each member's first method, and were converged in every semilocal one, while any hybrid's values are single points. A barrier for hopping is the highest saddle on the lowest route that was found from the adatom's lowest site to a copy of it, less that site's energy. On flat faces, mostly of metals, r²SCAN+rVV10's barriers have a median error of 26% against 87 measurements, which misses our mark of 20%."], "members": [{"member": "Co(10-10)", "RPBE": 1.172, "r²SCAN+rVV10": 1.3}, {"member": "Ru(10-10)", "note": "Its own record lists a doubt.", "PBEsol": 1.134, "r²SCAN+rVV10": 1.083, "RPBE": 0.991}], "agreement": {"margin": 0.02, "r²SCAN+rVV10 against RPBE": {"on_each_member's_sign": {"agree": 2, "disagree": 0}, "on_each_pair's_order": {"agree": 1, "disagree": 0}, "mean_difference": 0.11, "mean_absolute_difference_as_percent_of_the_mean_size": 10.2, "mean_absolute_difference_in_changes_between_members_as_percent_of_their_mean_size": 19.9}}}, {"quantity": "adsorption energy, in eV", "methods_and_checks": ["Plane-wave PAW in the DFT code. Sites and paths were searched on a learned potential that was corrected to each member's first method, and were converged in every semilocal one, while any hybrid's values are single points. An adsorption energy is from the clean slab and the free atom, and is negative where the atom binds. Against 26 measured adsorption energies of metal atoms, nearly all on metals, r²SCAN+rVV10's median error is 26% (0.53 eV; always guessing the measured median gives 15%), and it binds too strongly in 21. That misses our mark of 10%."], "members": [{"member": "Co(10-10)", "RPBE": -5.64, "r²SCAN+rVV10": -5.998}, {"member": "Ru(10-10)", "note": "Its own record lists a doubt.", "PBEsol": -7.04, "r²SCAN+rVV10": -6.666, "RPBE": -6.145}], "agreement": {"margin": 0.02, "all methods": {"on_each_member's_sign": {"agree": 2, "disagree": 0}, "on_each_pair's_order": {"agree": 1, "disagree": 0}}, "r²SCAN+rVV10 against RPBE": {"on_each_member's_sign": {"agree": 2, "disagree": 0}, "on_each_pair's_order": {"agree": 1, "disagree": 0}, "mean_difference": -0.44, "mean_absolute_difference_as_percent_of_the_mean_size": 7.5, "mean_absolute_difference_in_changes_between_members_as_percent_of_their_mean_size": 32.3}}}]}